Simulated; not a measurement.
{"formula": "TaMnFeGe", "space_group": "F-43m", "property": "effective masses", "method": {"name": "r²SCAN without spin–orbit coupling or phonons, as the bare bands' conductivity masses, averaged over each edge's carriers at 300 K", "program": "The DFT code and BoltzTraP2 26.3.1", "known_error": "We have no test on the edges of a gap that may lie between d levels, whose masses depend strongly on the functional."}, "notes": ["The distance to the next band is the least at one k-point, among the states within 0.1 eV of the edge.", "Spin–orbit coupling on its heavy atoms can change the masses markedly.", "Spin–orbit coupling splits a degenerate valence top, and in our tests on nine cubic crystals made the holes' density-of-states mass 1.8 times lighter.", "The remaining notes are on the crystal's structure and ground state.", "r²SCAN puts the magnetic metals Cr, Fe and Co too low in energy beside many of their compounds, so one that has been made can seem unstable, most of all where that element is among its competing phases.", "In an intermetallic compound, boride, carbide or silicide of a transition metal, the gap in r²SCAN can be too wide as well as too narrow."], "caution": "Some of these results are doubtful; see the notes after them.", "structure": {"cell": {"a": 5.872}, "sites": [["Ta", "4a", 0, 0, 0], ["Mn", "4c", 0.25, 0.25, 0.25], ["Fe", "4d", 0.75, 0.75, 0.75], ["Ge", "4b", 0.5, 0.5, 0.5]], "relaxed_in": "r²SCAN", "starting_structure": "a calculated one from the Open Quantum Materials Database"}, "values": {"electron_mass_mₑ": 0.55, "electron_density_of_states_mass_mₑ": 1.1, "effective_density_of_conduction_states_at_300_K_per_cm3": 2.9e+19, "conduction_bottom_at": "X", "distance_to_the_next_conduction_band_eV": 0.1, "hole_mass_mₑ": 0.66, "hole_density_of_states_mass_mₑ": 1.3, "effective_density_of_valence_states_at_300_K_per_cm3": 3.8e+19, "valence_top_at": "Γ", "distance_to_the_next_valence_band_eV": 0.0}, "ground_state": {"method": "r²SCAN", "program": "dft", "energy_above_hull_meV_per_atom": 171, "magnetic_order": "none"}, "notes_on_the_results": {"notes": ["Three bands meet at the valence top.", "The gap of these bands, 0.59 eV, is well under HSE06's with spin–orbit coupling, 1.20, but HSE06 can overstate the gaps of such compounds, so either may be the nearer."]}, "run_times": {"this_property": ["r²SCAN single point with band energies, 6 runs (4 atoms, 432 k-points): from 6 s (bands at 93 k-points) to 13 s (bands at 320 k-points) on 4 vCPUs (AMD EPYC), summing to 52 s.", "BoltzTraP2, band interpolation and Boltzmann transport (4 atoms, 6 bands, 353 irreducible k-points): 51 s on 4 vCPUs (AMD EPYC).", "Together these used 6.9 vCPU-minutes."]}}